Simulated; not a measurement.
{"formula": "Cu2O(SO4)", "space_group": "C2/m", "property": "relaxed structure and ground state", "method": {"name": "revPBE", "program": "dft", "in_general": "The crystal is relaxed with density functional theory in a plane-wave PAW code, using revPBE, a GGA functional, with spin. DFT starts from a learned potential's guess (PET-MAD or PET-OMat) where that lies near the starting structure, and from the starting structure too where the guess goes far. A few collinear magnetic orders are tried wherever a moment survives, and the relaxation keeps the starting symmetry unless such an order lowers it. All this is at 0 K, for perfectly ordered crystals, without zero-point energy, spin–orbit coupling, a Hubbard U or long-range dispersion forces."}, "structure": {"cell": {"a": 9.703, "b": 6.522, "c": 8.167, "beta": 125.22}, "sites": [["Cu", "4e", 0.25, 0.25, 0], ["Cu", "4i", 0.0826, 0, 0.2157], ["S", "4i", 0.4013, 0, 0.6819], ["O", "4i", 0.1495, 0, 0.0169], ["O", "4i", 0.3096, 0, 0.4594], ["O", "4i", 0.2905, 0, 0.7495], ["O", "8j", 0.0147, 0.31, 0.7577]], "relaxed_in": "revPBE", "starting_structure": "a measured one from the Crystallography Open Database", "before_relaxation": {"space_group": "C2/m", "cell": {"a": 9.37, "b": 6.319, "c": 7.639, "beta": 122.34}, "sites": [["Cu", "4e", 0.25, 0.25, 0], ["Cu", "4i", 0.0721, 0, 0.2182], ["S", "4i", 0.3976, 0, 0.6843], ["O", "4i", 0.1514, 0, 0.0217], ["O", "4i", 0.2947, 0, 0.4593], ["O", "4i", 0.2962, 0, 0.7768], ["O", "8j", 0.0084, 0.3094, 0.7502]]}}, "values": {"volume_Å3_per_atom": 13.19, "density_g_per_cm3": 3.76, "formation_energy_eV_per_atom": -0.772, "band_gap_eV": 0.27, "least_direct_gap_eV": 0.37, "magnetic_order": "antiferromagnetic", "net_spin_moment_μB_per_formula_unit": 0.0, "largest_atomic_spin_moment_μB": 0.53}, "measured": ["Measured at an unlisted temperature: a = 9.370 Å, b = 6.319 Å, c = 7.639 Å and β = 122.34° (Effenberger, Monatshefte für Chemie - Chemical Monthly, 1985; COD 9009694). The relaxed volume is 10.5% larger. In the measured cell, the relaxed fractional coordinates put every atom within 0.19 Å of its measured place."], "notes_on_the_results": {"notes": ["Relaxed Cu₂O(SO₄): space group C2/m, 16 atoms in the primitive cell, 13.19 Å³ per atom, 3.76 g/cm³", "Neighbours: Cu1 has 6 O (2 at 1.95, 2 at 2.02 and 2 at 2.82 Å) [CuO₄ square, angles 84 to 96°]. Cu2 has 5 O (2 at 1.94, 1 at 2.07 and 2 at 2.29 Å) [distorted CuO₅ trigonal bipyramid]. S has 4 O (1 at 1.46, 1 at 1.49 and 2 at 1.53 Å). O1 has 4 Cu (1 at 1.94, 2 at 1.95 and 1 at 2.07 Å). O2 has 1 S at 1.49 Å and 1 Cu at 1.94 Å (S–O–Cu 141°). O3 has 1 S at 1.46 Å and 2 Cu at 2.82 Å. O4 has 1 S at 1.53 Å and 2 Cu at 2.02 and 2.29 Å. The shortest Cu–Cu distance is 2.91 Å.", "Formation energy: −0.772 eV per atom, from fcc Cu (space group Fm-3m), orthorhombic S₈ (space group Fddd) and O₂ molecules.", "Magnetism: antiferromagnetic, with no net moment. Spins are parallel out to 2.91 Å, and opposed in half of the Cu1–Cu2 pairs at 3.10 Å and in all of the Cu1–Cu1 pairs at 3.26 Å. The moments within atomic spheres, whose radii are about 0.4 of each atom's shortest bond and so grow with it, are Cu1 ±0.46; Cu2 ±0.53; O1 ±0.22; O4 ±0.05 and 0.00 μB.", "This is the lowest state found from 15 collinear starts. On the structure relaxed from parallel spins, rougher runs with fewer k-points give the states these energies in meV per Cu, by the share of pairs that are opposed: this order (none of Cu2–Cu2 at 2.91 Å, half of Cu1–Cu2 at 3.10 Å, none of Cu1–Cu1 at 4.87 Å and none of Cu2–Cu2 at 5.03 Å), −8.4; none of Cu2–Cu2 at 2.91 Å, half of Cu1–Cu2 at 3.10 Å, none of Cu1–Cu1 at 4.87 Å and all of Cu2–Cu2 at 5.03 Å, −8.0; all of Cu2–Cu2 at 2.91 Å, half of Cu1–Cu2 at 3.10 Å, all of Cu1–Cu1 at 4.87 Å and none of Cu2–Cu2 at 5.03 Å, −2.1; none of Cu2–Cu2 at 2.91 Å, all of Cu1–Cu2 at 3.10 Å, none of Cu1–Cu1 at 4.87 Å and none of Cu2–Cu2 at 5.03 Å, 0. With each relaxed and with the full k-points, this state lies 11.2 meV per Cu below the state that parallel spins led to. Some spins of a parallel start turned over by themselves, so there is no relaxed parallel state to compare with. The list leaves out further states, from −1.2 up.", "This order shifts atoms by up to 0.03 Å, which is averaged out in the structure above. Before that averaging, Cu2 has 5 O at 1.94 to 2.33 Å.", "Band gap (revPBE): 0.27 eV, indirect. The least direct gap is 0.37 eV. That is in the zone of the magnetic cell, which is twice as large as the crystal's primitive cell and folds its bands."]}, "run_times": {"this_calculation": ["revPBE single point (16 atoms, 48 k-points, spin-polarised): 30 s on 4 vCPUs (Intel Xeon).", "revPBE relaxation, 4 runs (spin-polarised): from 11 s (16 atoms, 180 k-points, 2 steps) to 87 s (16 atoms, 180 k-points, 10 steps) on 16 vCPUs, summing to 2.8 min.", "revPBE single point, 6 runs (16 atoms, light settings): from 9 s (100 k-points) to 27 s (100 k-points, spin-polarised) on 4 vCPUs (Intel Xeon), summing to 92 s.", "revPBE single point, 15 runs (spin-polarised): from 6 s (16 atoms, 100 k-points, light settings) to 46 s (32 atoms, 240 k-points) on 16 vCPUs, summing to 3.6 min.", "revPBE single point with band energies, 2 runs (32 atoms, 240 k-points, spin-polarised): 65 s (bands at 55 k-points) and 71 s (bands at 107 k-points) on 16 vCPUs (AMD EPYC).", "Together these used 2.4 vCPU-hours."]}}